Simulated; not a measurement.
{"formula": "GaTaVO6", "space_group": "P4_2nm", "property": "band gap and magnetic moments under pressure", "method": {"name": "r²SCAN+U (U = 1 eV on V), from cells of slightly less and more volume with the shape and atoms relaxed, at 0 K", "program": "dft", "known_error": "In our tests of r²SCAN on nine mostly stiff crystals without moments, the gap's dE/d ln V was on average 1.0 eV from the measured one and its dE/dP 7 meV per GPa, though a soft crystal's error per GPa can be many times that, and those tests say nothing of a magnet's slopes."}, "notes": ["The slopes leave out spin–orbit coupling, which can change them.", "The remaining notes are on the crystal's structure and ground state.", "r²SCAN+U can choose the wrong magnetic order, or give one to a crystal that really has none.", "A U can give moments to a compound with one d electron that really has none, as it does the metal SrVO₃, and VO₂, whose ions really pair."], "caution": "Some of these results are doubtful; see the notes after them.", "values": {"gap_slope_with_pressure_meV_per_GPa": 0.6, "gap_slope_with_log_volume_eV": -0.14, "least_direct_gap_slope_with_log_volume_eV": -0.14, "log_moment_slope_with_log_volume": 0.5, "hydrostatic_bulk_modulus_GPa": 243}, "structure": {"cell": {"a": 4.572, "c": 9.018}, "sites": [["Ga", "2a", 0, 0, 0], ["Ta", "2a", 0, 0, 0.3376], ["V", "2a", 0, 0, 0.6691], ["O", "4c", 0.1942, 0.1942, 0.8315], ["O", "4c", 0.1977, 0.1977, 0.5008], ["O", "4c", 0.2057, 0.2057, 0.1681]], "relaxed_in": "r²SCAN+U (U = 1 eV on V)", "starting_structure": "a calculated one from the Alexandria database"}, "ground_state": {"method": "r²SCAN+U", "program": "dft", "energy_above_hull_meV_per_atom": 23, "band_gap_eV": 1.57, "band_gap_with_spin_orbit_eV": 1.55, "magnetic_order": "antiferromagnetic"}, "notes_on_the_results": {"notes": ["With 2% less and more volume (steps of 0.02 in ln V), and the shape and atoms relaxed, in the same magnetic order, the pressure changes by +5.09 and −4.63 GPa, which is a bulk modulus of 243 GPa. Each 1% of volume changes a by 0.38% and c by 0.25%.", "The r²SCAN+U gap changes by +2 meV when squeezed and by −4 meV when stretched, so dE/d ln V is −0.14 eV and dE/dP is 0.6 meV per GPa.", "The gap stays direct, so the least direct gap has nearly the same slope.", "The integral of the spin density's size, which is 0.14 μB per atom, changes by −0.96% when squeezed and by +1.03% when stretched, so d ln m/d ln V is 0.50.", "Its elastic constants didn't settle whether the structure is mechanically stable, and these results are for it with its symmetry kept.", "A slope of under 1 eV in the volume is within the method's error, so even its sign is unsure."]}, "run_times": {"this_property": ["r²SCAN+U relaxation in a fixed cell, 5 runs (18 atoms, 192 k-points, spin-polarised): from 23 s (2 steps) to 62 s (6 steps) on 16 vCPUs (AMD EPYC), summing to 3.3 min.", "r²SCAN+U single point with band energies, 3 runs (18 atoms, 192 k-points, bands at 43 k-points, spin-polarised): 22 to 25 s each on 16 vCPUs (AMD EPYC), summing to 72 s.", "Together these used 72 vCPU-minutes."]}}